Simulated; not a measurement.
{"formula": "Fe3Al13", "space_group": "R3c", "property": "Mössbauer parameters", "of": {"nucleus": "57Fe"}, "method": {"name": "r²SCAN", "program": "dft", "known_error": "In our tests its isomer shifts missed 37 measured ones by 0.07 mm/s on average, and its splittings were typically a quarter off, but far more in FeSi, FeP and FeSe and where d orbitals are nearly degenerate."}, "notes": ["The parameters are for atoms at rest. Velocities are for the γ ray of 14.41 keV. The splitting has the sign of eQVzz, for the excited level's tabulated quadrupole moment Q of +160 mb (Stone, IAEA, INDC(NDS)-0833, 2021).", "The isomer shift is against α-iron, at room temperature, from the density at the nucleus by a straight line that is fitted to the measured shifts of 37 sites.", "The remaining notes are on the crystal's structure and ground state.", "r²SCAN puts the magnetic metals Cr, Fe and Co too low in energy beside many of their compounds, so one that has been made can seem unstable, most of all where that element is among its competing phases."], "values": {"sites": {"Fe": {"isomer_shift_mm_per_s": 0.15, "quadrupole_splitting_mm_per_s": 0.51, "Vzz_1e21_V_per_m2": 3.07, "asymmetry": 0.07, "Vzz_axis": "at 42° to its shortest bond (to Al)"}}}, "structure": {"cell": {"a": 14.385, "c": 7.644}, "sites": [["Fe", "18b", 0.001, 0.1736, 0], ["Al", "6a", 0, 0, 0.4895], ["Al", "18b", 0.0012, 0.3611, 0.497], ["Al", "18b", 0.0317, 0.1818, 0.3317], ["Al", "18b", 0.1668, 0.3348, 0.0833], ["Al", "18b", 0.1743, 0.0292, 0.6693]], "relaxed_in": "r²SCAN", "starting_structure": "a calculated one from the Open Quantum Materials Database"}, "ground_state": {"method": "r²SCAN", "program": "dft", "energy_above_hull_meV_per_atom": 15, "magnetic_order": "none"}, "notes_on_the_results": {"notes": ["By Löwdin's projections, Fe's d orbitals hold 7.23 electrons, and dxy + dx²−y² − (dxz + dyz)/2 − dz² is +0.09, with z along the axis of Vzz. These counts move charge from anions to cations, so they compare only between sites with like neighbours, and to about 0.03 electron. A positive imbalance makes Vzz more positive, but uneven p orbitals, which aren't counted, often outweigh it."]}, "run_times": {"this_property": ["r²SCAN single point with electric field gradients, 2 runs (32 atoms): 11 s (135 k-points) and 20 s (256 k-points) on 16 vCPUs (AMD EPYC).", "r²SCAN single point (32 atoms, 252 k-points): 29 s on 16 vCPUs (AMD EPYC).", "Together these used 16 vCPU-minutes."]}}